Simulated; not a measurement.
{"formula": "Ba2Sc2O5", "space_group": "C2/c", "property": "surface energy and band edges", "of": {"face": "(1 0 -1)", "terminations": ["ScO, with O at 0.13 Å beneath it as cut", "Ba, with 2 O at 1.14 Å beneath it as cut"]}, "method": {"name": "r²SCAN on a slab, with HSE06 for the band edges that are marked so", "program": "dft", "known_error": "In our tests on ten faces, ionisation energies were on average 0.4 eV off in HSE06 and 0.8 in r²SCAN, and up to 1.1 and 1.7 too low (MgO), and seven faces' affinities 0.3 and 0.4 eV off on average, and up to 0.9 and 1.2; the surface energy is untested."}, "notes": ["The band edges are the crystal's own, and leave out the face's states in the gap, which either side may hold.", "The slab's two sides differ, so its energy and stress are their means, and any pair of numbers is in the order of the terminations.", "The slab is bare and stoichiometric. A learned potential (PET-OMat) chose its cut and starting positions, from which r²SCAN relaxed it, with its middle held. A reconstruction may have been missed.", "The remaining notes are on the crystal's structure and ground state.", "The gap in r²SCAN is typically 20 to 30% too narrow, by our tests."], "caution": "Some of these results are doubtful; see the notes after them.", "values": {"mean_surface_energy_J_per_m2": 0.8, "ionisation_energy_eV": [5.48, 3.68], "electron_affinity_eV": [1.63, -0.17], "ionisation_energy_hse06_eV": [6.15, 4.34], "electron_affinity_hse06_eV": [1.41, -0.4], "filled_surface_states_above_valence_top_eV": 0.46, "mean_tensile_surface_stress_averaged_over_directions_N_per_m": -0.3, "outer_atoms_move_out_from_slab_middle_A": [{"O": -0.28, "Sc": 0.0}, {"Ba": -0.44}]}, "structure": {"cell": {"a": 9.441, "b": 8.231, "c": 8.165, "beta": 91.52}, "sites": [["Ba", "8f", 0.2419, 0.4498, 0.3106], ["Sc", "8f", 0.0325, 0.2365, 0.0173], ["O", "4a", 0, 0, 0], ["O", "4c", 0.25, 0.25, 0], ["O", "4e", 0, 0.2841, 0.25], ["O", "8f", 0.1217, 0.3466, 0.5947]], "relaxed_in": "r²SCAN", "starting_structure": "a calculated one from the Materials Project", "slab": {"atoms": 108, "thickness_A": 18.8, "surface_cell": {"a": 8.23, "b": 12.32, "gamma": 90.0}}}, "ground_state": {"method": "r²SCAN", "program": "dft", "energy_above_hull_meV_per_atom": 145, "magnetic_order": "none"}, "notes_on_the_results": {"notes": ["Relaxing forms new Sc–O bonds of 2.02 Å in place of severed ones.", "It moves O atoms by up to 1.4 Å, so the values are of a face that has rearranged, and may no longer end as it was cut.", "The cut breaks 11.8 Ba–O (2.66 to 3.02 Å) and 3.9 Sc–O (1.97 to 2.06 Å) bonds per nm², besides 5.9 Ba–O (3.59 Å) contacts, for the two new faces together.", "The remaining notes are on the crystal's structure and ground state.", "Another structure of this formula, one from the Materials Project in space group Pbam, lies 127 meV per atom below the crystal."]}, "run_times": {"this_property": ["The learned potential PET-OMat, first guess at the structure, which DFT may not use (18 atoms): 8 s on 4 vCPUs (AMD EPYC).", "The learned potential PET-OMat, screening and relaxations of candidate slabs, 3 runs (at most 128 atoms): from 2.4 min (1 face) to 13 min (13 faces) on 16 vCPUs (AMD EPYC), summing to 20 min.", "r²SCAN single point, 16 runs: from 8 s (36 atoms, 3×3×3 k-mesh) to 8.1 min (108 atoms, 45 k-points, cell with vacuum) on 16 vCPUs, summing to 29 min.", "r²SCAN single point (18 atoms, 48 k-points): 16 s on 4 vCPUs (Intel Xeon).", "r²SCAN relaxation in a fixed cell, 6 runs (cell with vacuum): from 29 s (72 atoms, 4 k-points, 7 steps) to 2.2 min (108 atoms, 4 k-points, 27 steps) on 16 vCPUs, summing to 6.5 min.", "r²SCAN single point with band energies, 3 runs (108 atoms, cell with vacuum): from 89 s (9 k-points, bands at 14 k-points) to 1.7 min (6 k-points, bands at 14 k-points) on 16 vCPUs (AMD EPYC), summing to 4.8 min.", "r²SCAN single point with band energies, 2 runs (18 atoms, bands at 1 k-point): 8 s (18 k-points) and 9 s (30 k-points) on 4 vCPUs (Intel Xeon).", "HSE06 single point, 3 runs: from 24 s (18 atoms, 18 k-points) to 47 s (72 atoms, 2 k-points, cell with vacuum) on 16 vCPUs, summing to 1.8 min.", "Together these used 17 vCPU-hours.", "These runs were for 5 cuts of its faces together."]}}